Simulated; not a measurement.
{"formula": "Ni3Al4", "space_group": "Ia-3d", "property": "a calculation that gave no result", "of": {"calculation": "the Boltzmann equation for a metal", "settings": {"spin-orbit": false, "functional": "PBEsol"}}, "method": {"name": "An attempt at harmonic phonons and their coupling to the electrons by linear response in PBEsol, without spin–orbit coupling, and then at the Boltzmann equation", "program": "dft"}, "structure": {"cell": {"a": 11.317}, "sites": [["Ni", "48g", 0.125, 0.3688, 0.8812], ["Al", "16a", 0, 0, 0], ["Al", "48f", 0.0083, 0, 0.25]], "relaxed_in": "r²SCAN", "starting_structure": "a calculated one from the Materials Project"}, "ground_state": {"method": "r²SCAN", "program": "dft", "energy_above_hull_meV_per_atom": 0, "magnetic_order": "none"}, "notes_on_the_results": {"notes": ["It was stopped before it finished. It's in PBEsol since the DFT code's linear response in r²SCAN could have outlasted the time that we give a run."]}, "run_times": {"this_calculation": ["PBEsol single point (56 atoms, 3×3×3 k-mesh): 15 s on 4 vCPUs (Intel Xeon).", "PBEsol single point (56 atoms, 5×5×5 k-mesh): 11 s on 16 vCPUs (Intel Xeon).", "PBEsol relaxation (56 atoms, 4×4×4 k-mesh, 5 steps): 17 s on 16 vCPUs (Intel Xeon).", "PBEsol DFPT electron–phonon coupling with its ground state, Boltzmann resistivity and Eliashberg equations, unfinished (56 atoms, 54 k-points, 2-point q-mesh): 20 h on 60 vCPUs (Intel Xeon).", "Together these used 1200 vCPU-hours."]}}